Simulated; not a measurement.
{"formula": "Fr3Ag3Bi2", "space_group": "R-3m", "property": "refractive index and optical absorption", "method": {"name": "r²SCAN+rVV10 by independent particles, moved to HSE06's gap, without excitons, local fields, phonons or spin–orbit coupling", "program": "dft", "known_error": "In our tests on 54 crystals with direct gaps over 1.2 eV, it missed the refractive index measured below the gap by 3% on average, while Abbe numbers were about a quarter too high, and absorption near the edge was often only half the measured."}, "notes": ["The onsets share the error of HSE06's gap. In our tests on 56 compounds of Tl, Pb or Bi, HSE06 without spin–orbit coupling missed the measured gap by 0.5 eV on average, and was usually too wide.", "Coordinates of k are in the reciprocal axes of the conventional cell.", "The remaining notes are on the crystal's structure and ground state.", "Nearly all the compounds of Fr from which the hull is built are copies of like elements' compounds, so a missing competing phase is likelier than usual.", "The gap in r²SCAN+rVV10 is typically 20 to 30% too narrow, by our tests.", "With spin–orbit coupling a gap in r²SCAN+rVV10 is usually too narrow, so it needn't be nearer the real one than the gap without."], "caution": "Some of these results are doubtful; see the notes after them.", "structure": {"cell": {"a": 6.773, "c": 23.528}, "sites": [["Fr", "3a", 0, 0, 0], ["Fr", "6c", 0, 0, 0.4151], ["Ag", "9d", 0.5, 0, 0.5], ["Bi", "6c", 0, 0, 0.2506]], "relaxed_in": "r²SCAN+rVV10", "starting_structure": "a guess, made by putting other elements into another crystal's structure, with its cell estimated from like compounds, by learned potentials and a fit to DFT's volumes"}, "values": {"refractive_index_at_long_wavelengths": 2.89, "electronic_permittivity": 8.34, "refractive_index_at_589_nm": 4.18, "refractive_index_at_589_nm_by_polarisation": {"across c": 4.05, "along c": 4.45}, "birefringence_at_long_wavelengths": 0.101, "birefringence_at_589_nm": 0.4, "abbe_number": null, "onset_of_direct_absorption_at_1_per_μm_eV": 1.8, "onset_above_band_gap_eV": 0.42, "onset_of_direct_absorption_at_10_per_μm_eV": 2.11, "direct_absorption_at_589_nm_per_μm": 9.4, "efficiency_of_an_ideal_solar_cell_0.5_μm_thick_by_direct_absorption_percent": 18.9}, "ground_state": {"method": "r²SCAN+rVV10", "program": "dft", "energy_above_hull_meV_per_atom": 22, "magnetic_order": "none"}, "notes_on_the_results": {"notes": ["Every transition is moved up by 0.25 eV, which makes the least direct gap 1.78 eV, as in HSE06. The band gap in HSE06 is 1.39 eV, and without phonons nothing is absorbed between the two.", "The transition across r²SCAN+rVV10's least direct gap, at the zone-boundary point k = (0, 0.5, 1), is allowed: its Kane energy 2|p|²/m is 1.27 eV, as a mean over polarisations (1.4 across c and 1.1 along c).", "The polarisations' onsets lie close together: their spread, from where one reaches 1 per μm to where all do, is 0.01 eV.", "Up to 9 eV, the mean ε₂, smoothed by 0.1 eV, has a peak of 14 at 3.2 eV.", "Light of 589 nm lies above the direct gap, so the index there is the real part of a complex one, which we haven't tested and which can change fast with the wavelength. The mean index rises by 0.0883 from 656 to 486 nm, for an Abbe number of 36.0, which doesn't count, since the crystal absorbs at or near those wavelengths.", "Sunlight (AM1.5G) offers 33.4 mA/cm² above the band gap of 1.39 eV, of which a film 500 nm thick on a mirror, with no reflection at its front, absorbs 19.1 by direct transitions. With only the radiative loss of a perfect absorber with that gap, a film's efficiency would be 18.9%. With so indirect a gap a real film also absorbs with a phonon's help, as silicon does, and could be far more efficient.", "Spin–orbit coupling, which is left out, narrows the least direct gap by 0.29 eV, and may move the onsets by as much. The absorption at 589 nm could then be much stronger."]}, "run_times": {"this_property": ["HSE06 single point with band energies (8 atoms, 4×4×4 k-mesh, bands at 1 k-point): 17 s on 32 vCPUs (Intel Xeon).", "r²SCAN+rVV10 single point with independent-particle optics, 2 runs (8 atoms, 4×4×4 k-mesh): 52 s (1 k-point for the optics, 18 empty bands) and 13 min (53 empty bands, k·p interpolation between the k-points) on 4 vCPUs (Intel Xeon).", "Together these used 65 vCPU-minutes."]}}